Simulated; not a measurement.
{"formula": "Cr23C6", "space_group": "Fm-3m", "property": "relaxed structure and ground state", "method": {"name": "LAK", "program": "VASP 6.6.1", "in_general": "The crystal is relaxed with density functional theory in VASP, a plane-wave PAW code, using LAK, a meta-GGA functional, with spin. DFT starts from a learned potential's guess (PET-MAD or PET-OMat) where that lies near the starting structure, and from the starting structure too where the guess goes far. A few collinear magnetic orders are tried wherever a moment survives, and the relaxation keeps the starting symmetry unless such an order lowers it. All this is at 0 K, for perfectly ordered crystals, without zero-point energy, spin–orbit coupling, a Hubbard U or long-range dispersion forces. VASP gives the energies, forces and stresses, and our own optimiser moves the atoms and the cell, with the stress corrected for the finite cutoff."}, "caution": "Some of these results are doubtful; see the notes after them.", "structure": {"cell": {"a": 11.088}, "sites": [["Cr", "4a", 0, 0, 0], ["Cr", "8c", 0.25, 0.25, 0.25], ["Cr", "32f", 0.3841, 0.3841, 0.3841], ["Cr", "48h", 0, 0.1688, 0.1688], ["C", "24e", 0.2759, 0, 0]], "relaxed_in": "LAK", "starting_structure": "a measured one from the Crystallography Open Database", "before_relaxation": {"space_group": "Fm-3m", "cell": {"a": 10.65}, "sites": [["Cr", "4a", 0, 0, 0], ["Cr", "8c", 0.25, 0.25, 0.25], ["Cr", "32f", 0.3809, 0.3809, 0.3809], ["Cr", "48h", 0, 0.1699, 0.1699], ["C", "24e", 0.2765, 0, 0]]}}, "values": {"volume_Å3_per_atom": 11.75, "density_g_per_cm3": 6.18, "formation_energy_eV_per_atom": 0.208, "band_gap_eV": 0.0, "magnetic_order": "ferrimagnetic", "net_spin_moment_μB_per_formula_unit": 6.85, "largest_atomic_spin_moment_μB": 3.05}, "measured": ["Measured at an unlisted temperature: a = 10.650 Å (Bowman et al., Acta Crystallographica B 28, 3102, 1972; COD 2107332). The relaxed volume is 12.8% larger. In the measured cell, the relaxed fractional coordinates put every atom within 0.06 Å of its measured place."], "notes_on_the_results": {"notes": ["Relaxed Cr₂₃C₆: space group Fm-3m, 29 atoms in the primitive cell, 11.75 Å³ per atom, 6.18 g/cm³", "Neighbours: Cr1 has 12 Cr at 2.65 Å [cuboctahedron]. Cr2 has 16 Cr (4 at 2.58 and 12 at 3.05 Å). Cr3 has 3 C at 2.18 Å and 10 Cr (3 at 2.57, 1 at 2.58 and 6 at 2.77 Å). Cr4 has 2 C at 2.22 Å (155° apart) and 12 Cr at 2.55 to 3.05 Å. C has 8 Cr (4 at 2.18 and 4 at 2.22 Å) [CCr₈ square antiprism].", "Formation energy: 0.208 eV per atom, from antiferromagnetic bcc Cr (space group Im-3m) and graphite (space group P6_3/mmc).", "Magnetism: undecided, since a search that included doubled cells couldn't be completed, and an order in one may lie lower. The results here are for the lowest order that was found without doubling the cell, which is ferrimagnetic, with a net moment of 6.85 μB per formula unit (μ₀M = 0.234 T). Spins are opposed in 2/3 of the Cr4–Cr4 pairs at 2.55 Å and in all of the Cr3–Cr3 pairs at 2.57 Å. The moments within atomic spheres, whose radii are about 0.4 of each atom's shortest bond and so grow with it, are Cr1 −3.03; Cr2 2.89 and −3.05; Cr3 ±2.32; Cr4 2.38, 2.31 and −2.47; C −0.03 and −0.07 μB.", "This is the lowest state found from 30 collinear starts (17 more did not converge). On one structure close to the final one, rougher runs with fewer k-points give the states these energies in meV per Cr, by the share of pairs that are opposed: 5/6 of Cr4–Cr4 at 2.46 Å, all of Cr2–Cr3 at 2.49 Å and 5/12 of Cr1–Cr4 at 2.61 Å, −259; this order (2/3 of Cr4–Cr4 at 2.46 Å, all of Cr2–Cr3 at 2.49 Å and 2/3 of Cr1–Cr4 at 2.61 Å), −251; all of Cr4–Cr4 at 2.46 Å, all of Cr2–Cr3 at 2.49 Å and half of Cr1–Cr4 at 2.61 Å (1.5 to 2.6 μB on only 74% of the Cr), −185; parallel on Cr1 (0.2 to 2.6 μB on only 57% of the Cr), 0. With each relaxed and with the full k-points, this state lies 171 meV per Cr below the state that parallel spins led to. The order that is lowest in the list has no final run to set against this one, so the pattern of the opposed spins is in doubt. Some spins of a parallel start turned over by themselves, so there is no relaxed parallel state to compare with. The list leaves out further states, from −73 up.", "By our own fit to the orders' energies, the couplings compete. So a non-collinear order, which this search leaves out, may be lower.", "This order shifts atoms by up to 0.07 Å, which is averaged out in the structure above.", "Band gap (LAK): none, so it is a metal. The density of states at the Fermi level, averaged over about 0.1 eV, is 0.45 per eV per atom. Its spin polarisation is 22%, in favour of the majority spin."], "on_the_method": {"caveats": ["The order that is lowest in the list has no final run to set against this one, so the pattern of the opposed spins is in doubt.", "By our own fit to the orders' energies, the couplings compete. So a non-collinear order, which this search leaves out, may be lower."]}}, "run_times": {"this_calculation": ["The learned potential PET-OMat, first guess at the structure, which DFT may not use (29 atoms): 7 s on 4 vCPUs (Intel Xeon).", "VASP, LAK single point, 22 runs (29 atoms, light settings): from 22 min (5×5×5 k-mesh) to 3.2 h (5×5×5 k-mesh, spin-polarised) on 4 vCPUs, summing to 32 h.", "VASP, LAK single point, 19 runs (spin-polarised): from 17 min to 5.7 h (both of those: 29 atoms, 5×5×5 k-mesh, light settings) on 16 vCPUs, summing to 35 h.", "The learned potential PET-OMat, finite-difference Hessian to precondition DFT's relaxation, 9 runs: from 11 s to 17 s (both of those: 29 atoms) on 4 vCPUs (AMD EPYC), summing to 2.1 min.", "VASP, LAK relaxation, 6 runs (29 atoms, 4×4×4 k-mesh, spin-polarised): from 37 min (4 steps) to 4.3 h (7 steps) on 16 vCPUs, summing to 12 h.", "VASP, LAK relaxation, 3 runs (spin-polarised): from 2.2 h (29 atoms, 4×4×4 k-mesh, 7 steps) to 9.5 h (58 atoms, 32 k-points, 9 steps) on 32 vCPUs, summing to 15 h.", "VASP, LAK single point, unfinished, 4 runs (29 atoms, spin-polarised, light settings): from 6.0 h (5×5×5 k-mesh) to 6.0 h (4×4×4 k-mesh) on 4 vCPUs, summing to 24 h.", "VASP, LAK single point, unfinished, 13 runs (29 atoms, 5×5×5 k-mesh, spin-polarised, light settings): 6.0 h each on 16 vCPUs, summing to 78 h.", "VASP, LAK single point, unfinished (58 atoms, 108 k-points, spin-polarised): 10 h on 32 vCPUs (AMD EPYC).", "VASP, LAK single point, with its SCF unconverged, 7 runs (29 atoms, 5×5×5 k-mesh, spin-polarised, light settings): 2.9 to 5.8 h each on 16 vCPUs, summing to 32 h.", "VASP, check of an input that wasn't run, unfinished, 4 runs: 1 to 3 s each on 16 vCPUs, summing to 8 s.", "VASP, LAK single point with band energies (29 atoms, 5×5×5 k-mesh, bands at 62 k-points, spin-polarised): 44 min on 32 vCPUs (AMD EPYC).", "Together these used 3549 vCPU-hours."]}}